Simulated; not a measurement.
{"material": "SrPd2Ge2", "space_group": "I4/mmm (139)", "method": "Plane-wave PAW DFT in our DFT code, on a perfect, fully ordered crystal, which may really be disordered, or stable only at another pressure or temperature. The main method, r²SCAN, relaxed it at 0 K within its space group, and searched its primitive cell for a lower electronic or magnetic state. Its Fermi surface is in r²SCAN, PBEsol, LAK (the meta-GGA of Lebeda, Aschebrock and Kümmel), HSE06 and r²SCAN with spin–orbit coupling, all from that structure and any moments, with no further search. Spin–orbit coupling is left out unless it's named. The interpolated bands were cut into sheets at a row of energies, for a thermal mean at 295 K, and Chambers's formula was summed over the electrons' semiclassical orbits on them, without magnetic breakdown. Except in any section on phonons, the scattering isn't calculated. Every state is assumed to have either the same mean free path λ or the same relaxation time, whose size then cancels from the weak-field Hall coefficient. In r²SCAN with spin–orbit coupling the sheets are the program's coarser ones, since the run with the usual ones failed. The Hall tensors for assumed scattering in r²SCAN with spin–orbit coupling, at 295 K, and any bands' parts of them, come instead from further runs, in which our own code summed the weak-field limit of Chambers's formula over the sheets' triangles, with no orbits. Those sheets were cut at the usual accuracy, though in r²SCAN with spin–orbit coupling without the program's optional refinement.", "definitions": "The Hall tensor R is that of E = (R B) × J, and is negative for electrons. Its mean is a third of its trace. The Hall density is 1/|eR|, from that mean, and counts the carriers only for a single round pocket. ρλ is the resistivity times an equal path, and its mean is that of the mean conductivity. The Hall mobility is the size of the mean R over the mean resistivity, so in an anisotropic metal it mixes directions. It's left out where the anisotropy is extreme, or puts it above the mobility for every choice of axes. The ballistic conductance is per area of the named plane. x lies along a, y in the plane of a and b, and z at right angles to both.", "tests": "Our tests, as shares of a Hall tensor's largest component (or of 0.5e-10 m³/C, if that is more), for assumed scattering: in the main method, finer meshes and sheets moved about 4,000 metals' tensors at 0 K by a median 0.3%, about one in 100 by over 10%, and the worst by 56%. Our own sum over the triangles stands in for the orbits where the usual sheets failed, where ρλ differs over tenfold between directions, or where the tensors at 0 and 295 K lie very far apart. In PBEsol, VASP with BoltzTraP2 repeated 131 cells of up to 8 atoms within a median 2.5% for equal paths and 5% for equal times, though a tenth were over about 20% off, and the worst 73%. The finer settings moved the mean transverse magnetoresistance at 100 T nm by a median 0.3% of itself and up to 20%, where it's over 0.001%. HSE06's k-mesh is twice as coarse as the others', and neither it nor the phonons' meshes were tested.", "lab_check": "Our Hall coefficients missed their lab check, which was fixed beforehand for equal paths. In 15 nonmagnetic compounds at room temperature, two of them silicides and none an aluminide, the main method's differed from the measured ones by a median 59%, with one sign wrong, and 5 of 14 elements' signs were wrong too. For equal times the compounds' differed by 57%, with no sign wrong. With the phonons' own scattering they differed by 39%, with no sign wrong, in the 14 that gave a value. Most of the measurements are of films or were read off figures, and three doubtful ones were left out. Other studies of three of our worst misses, which we looked for only afterwards, differ from those used by up to tenfold and lie nearer to ours, so these figures may overstate our errors up to twofold.", "series": ["Crystals in I4/mmm with 2 Ge, 2 Pd and 1 X in the primitive cell: Hall coefficients", "Crystals in I4/mmm with 2 Ge, 1 Sr and 2 X in the primitive cell: Hall coefficients", "Crystals in I4/mmm with 2 Pd, 1 Sr and 2 X in the primitive cell: Hall coefficients"], "doubts": ["Some of these results are doubtful; see the notes after them."], "with_the_phonons'_scattering": "Its phonons weren't calculated, so its stability is unchecked too.", "Hall_coefficient_at_295_K_for_assumed_scattering_1e-10_m3_C": {"r²SCAN": {"equal_mean_free_paths": {"field along a": 0.196, "field along c": 0.77, "mean": 0.387}, "equal_relaxation_times": {"field along a": 1.76, "field along c": -0.031, "mean": 1.17}}, "PBEsol": {"equal_mean_free_paths": {"field along a": 0.18, "field along c": 0.846, "mean": 0.402}, "equal_relaxation_times": {"field along a": 1.68, "field along c": 0.088, "mean": 1.15}}, "LAK": {"equal_mean_free_paths": {"field along a": 0.221, "field along c": 0.806, "mean": 0.416}, "equal_relaxation_times": {"field along a": 1.76, "field along c": -0.056, "mean": 1.16}}, "HSE06": {"equal_mean_free_paths": {"field along a": 0.21, "field along c": 0.843, "mean": 0.421}, "equal_relaxation_times": {"field along a": 1.73, "field along c": 0.104, "mean": 1.19}}, "r²SCAN with spin–orbit coupling": {"equal_mean_free_paths": {"field along a": 0.194, "field along c": 0.695, "mean": 0.361}, "equal_relaxation_times": {"field along a": 1.76, "field along c": -0.109, "mean": 1.14}}}, "its_mean_for_equal_paths": {"sign": "All 5 methods with a value have it positive, though they share that assumption.", "range_across_methods_1e-10_m3_C": 0.06, "as_percent_of_their_mean_size": 15.0}, "from_that_mean": {"r²SCAN": {"sign": "as of holes", "Hall_density_1e22_per_cm3": 16.1, "Hall_density_per_atom": 3.2, "Hall_mobility_for_each_nm_of_path_cm2_V_s": 0.344}, "PBEsol": {"sign": "as of holes", "Hall_density_1e22_per_cm3": 15.5, "Hall_density_per_atom": 3.09, "Hall_mobility_for_each_nm_of_path_cm2_V_s": 0.361}, "LAK": {"sign": "as of holes", "Hall_density_1e22_per_cm3": 15.0, "Hall_density_per_atom": 2.99, "Hall_mobility_for_each_nm_of_path_cm2_V_s": 0.371}, "HSE06": {"sign": "as of holes", "Hall_density_1e22_per_cm3": 14.8, "Hall_density_per_atom": 2.95, "Hall_mobility_for_each_nm_of_path_cm2_V_s": 0.374}, "r²SCAN with spin–orbit coupling": {"sign": "as of holes", "Hall_density_1e22_per_cm3": 17.3, "Hall_density_per_atom": 3.44, "Hall_mobility_for_each_nm_of_path_cm2_V_s": 0.319}}, "by_band_in_r²SCAN_for_equal_paths": {"about": "The bands near the Fermi level, upwards in energy, but for those with next to no part. Two that a screw axis sticks together on a face of the zone count as one.", "bands": [{"percent_of_the_conductivity": 4.3, "part_of_the_mean_Hall_coefficient_1e-10_m3_C": 0.791}, {"percent_of_the_conductivity": 51.5, "part_of_the_mean_Hall_coefficient_1e-10_m3_C": 0.884}, {"percent_of_the_conductivity": 27.5, "part_of_the_mean_Hall_coefficient_1e-10_m3_C": -0.777}, {"percent_of_the_conductivity": 16.7, "part_of_the_mean_Hall_coefficient_1e-10_m3_C": -0.51}]}, "magnetoresistance": {"about": "The rise of the resistivity in a field, in % and to no finer than 0.001, for equal paths. It depends only on the field times the path. A mean is over fields and currents along x, y and z. These values have no lab check.", "transverse_mean": {"r²SCAN": {"100 T nm": 1.3, "1000 T nm": 35.0}, "PBEsol": {"100 T nm": 1.4, "1000 T nm": 36.0}, "LAK": {"100 T nm": 1.3, "1000 T nm": 35.0}, "HSE06": {"100 T nm": 1.4, "1000 T nm": 36.0}, "r²SCAN with spin–orbit coupling": {"100 T nm": 1.2, "1000 T nm": 35.0}}, "longitudinal_mean": {"r²SCAN": {"100 T nm": 0.75, "1000 T nm": 16.0}, "PBEsol": {"100 T nm": 0.79, "1000 T nm": 17.0}, "LAK": {"100 T nm": 0.77, "1000 T nm": 17.0}, "HSE06": {"100 T nm": 0.78, "1000 T nm": 17.0}, "r²SCAN with spin–orbit coupling": {"100 T nm": 0.66, "1000 T nm": 16.0}}, "in_r²SCAN_at_100_T_nm": {"field along x": {"current along x": 0.67, "current along y": 0.74, "current along z": 2.1}, "field along y": {"current along x": 0.74, "current along y": 0.67, "current along z": 2.1}, "field along z": {"current along x": 1.1, "current along y": 1.1, "current along z": 0.9}}}, "Fermi_surface": {"r²SCAN": {"rho_lambda_1e-16_ohm_m2": {"along a": 10.8, "along c": 12.3, "mean": 11.3}, "mean_speed_1e5_m_s": 6.82, "ballistic_conductance_1e15_S_m2": {"(001)": 0.614, "(100)": 0.684, "(110)": 0.657, "(101)": 0.686, "(111)": 0.67}}, "PBEsol": {"rho_lambda_1e-16_ohm_m2": {"along a": 10.8, "along c": 12.0, "mean": 11.1}, "mean_speed_1e5_m_s": 6.48, "ballistic_conductance_1e15_S_m2": {"(001)": 0.623, "(100)": 0.688, "(110)": 0.661, "(101)": 0.693, "(111)": 0.677}}, "LAK": {"rho_lambda_1e-16_ohm_m2": {"along a": 10.9, "along c": 11.9, "mean": 11.2}, "mean_speed_1e5_m_s": 6.83, "ballistic_conductance_1e15_S_m2": {"(001)": 0.627, "(100)": 0.682, "(110)": 0.654, "(101)": 0.686, "(111)": 0.668}}, "HSE06": {"rho_lambda_1e-16_ohm_m2": {"along a": 11.0, "along c": 11.7, "mean": 11.2}, "mean_speed_1e5_m_s": 7.91, "ballistic_conductance_1e15_S_m2": {"(001)": 0.633, "(100)": 0.679, "(110)": 0.648, "(101)": 0.684, "(111)": 0.662}}, "r²SCAN with spin–orbit coupling": {"rho_lambda_1e-16_ohm_m2": {"along a": 10.8, "along c": 12.5, "mean": 11.3}, "mean_speed_1e5_m_s": 6.73, "ballistic_conductance_1e15_S_m2": {"(001)": 0.602, "(100)": 0.681, "(110)": 0.654, "(101)": 0.683, "(111)": 0.668}}}, "at_0_K": {"Hall_coefficient_1e-10_m3_C": {"r²SCAN": {"equal_mean_free_paths": {"field along a": 0.194, "field along c": 0.776, "mean": 0.388}, "equal_relaxation_times": {"field along a": 1.76, "field along c": -0.03, "mean": 1.16}}}, "largest_change_of_a_component_with_finer_meshes_and_sheets_in_r²SCAN": {"equal_mean_free_paths": {"1e-10_m3_C": 0.0, "percent_of_the_largest_component": 0.0}, "equal_relaxation_times": {"1e-10_m3_C": 0.0, "percent_of_the_largest_component": 0.0}}}, "copper_calculated_likewise": {"Hall_coefficient_at_295_K_1e-10_m3_C": {"with_the_phonons'_scattering": {"r²SCAN": -0.399, "PBEsol": -0.389, "RPBE": -0.477}, "equal_mean_free_paths": {"r²SCAN": -0.357, "PBEsol": -0.358, "LAK": -0.35, "HSE06": -0.375}, "equal_relaxation_times": {"r²SCAN": -0.452, "PBEsol": -0.453, "LAK": -0.444, "HSE06": -0.472}}, "transverse_magnetoresistance_at_100_T_nm_percent": {"r²SCAN": 0.027, "PBEsol": 0.027, "LAK": 0.027, "HSE06": 0.028}}, "structure_in_r²SCAN": {"conventional_cell": {"lengths_A": [4.4026, 4.4026, 10.2639], "angles_deg": [90.0, 90.0, 90.0]}, "primitive_vectors_A": [[-2.2013, 2.2013, 5.1319], [2.2013, -2.2013, 5.1319], [2.2013, 2.2013, -5.1319]], "fractional_sites": [["Sr", 0.0, 0.0, 0.0], ["Pd", 0.75, 0.25, 0.5], ["Pd", 0.25, 0.75, 0.5], ["Ge", 0.3704, 0.3704, 0.0], ["Ge", 0.6296, 0.6296, 0.0]]}, "notes_on_the_results": {"doubts": ["In HSE06 the program warned of a possible lower state, with a gap or unpaired spins, though true metals can get that warning too. None was searched for.", "In r²SCAN its bands' parts of the mean Hall coefficient for equal paths nearly cancel, so unequal scattering could change even its sign."]}, "run_times": ["r²SCAN relaxation of the crystal, with a search for lower electronic states, in our DFT code (5 atoms): 184 s on 32 vCPUs (AMD EPYC).", "r²SCAN Fermi sheets at 295 K, with their orbits in a magnetic field, in our DFT code (5 atoms): 508 s on 16 vCPUs (Intel Xeon).", "r²SCAN Fermi sheets at 0 K, with their orbits in a magnetic field, in our DFT code, 2 runs (5 atoms): 25 to 110 s each on 16 vCPUs (Intel Xeon).", "PBEsol Fermi sheets at 295 K, with their orbits in a magnetic field, in our DFT code (5 atoms): 371 s on 16 vCPUs (AMD EPYC 9755).", "LAK Fermi sheets at 295 K, with their orbits in a magnetic field, in our DFT code (5 atoms): 189 s on 16 vCPUs (AMD EPYC).", "HSE06 Fermi sheets at 295 K, with their orbits in a magnetic field, in our DFT code (5 atoms): 257 s on 16 vCPUs (Intel Xeon).", "r²SCAN with spin–orbit coupling Fermi sheets at 295 K, with their orbits in a magnetic field, in our DFT code, in which at least one calculation stopped for want of memory: 91 s on 16 vCPUs (Intel Xeon).", "r²SCAN with spin–orbit coupling Fermi sheets at 295 K, with their orbits in a magnetic field, in our DFT code (5 atoms): 39 s on 16 vCPUs (AMD EPYC 9R45).", "r²SCAN with spin–orbit coupling Fermi sheets at 295 K, for the sum over their triangles, in our DFT code (5 atoms): 145 s on 16 vCPUs (Intel Xeon)."]}